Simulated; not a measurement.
{"material": "amorphous Si₂₇Ge₁₃Te₆₀", "family": "selector and phase-change alloys", "design": {"base": "Te", "second": "Si", "second_percent": 27, "third": "Ge", "third_percent": 13, "fourth": null, "fourth_percent": 0}, "nominal_atomic_percent": {"Ge": 13.0, "Si": 27.0, "Te": 60.0}, "method": "One cell of this glass, which learned potentials quenched from the melt and DFT then relaxed. One cell's values scatter about the glass's. The melts were cooled under a load, which was chosen to bring six trial glasses near their measured densities. So fast a quench leaves more disorder than a real glass has, and the composition may really crystallise or unmix. VASP then calculated the cells in r²SCAN+rVV10 at one k-point, without spin. A cell counts as relaxed if no force is over 0.15 eV/Å. A learned potential proposes how the ions follow a strain or a field, and directions in which it slides are pinned. That can leave one cell's modulus a fifth too high. The moduli are Voigt's averages, an upper bound. Neighbours are counted within 0.4 Å of the sum of their covalent radii but not across four-membered rings, and their means are over the atoms. The mean bond length averages each kind of bond's median. The formation energy is from the elements' crystals and molecules, whose runs had their own cutoff and k-meshes, with no correction. The electrons' responses are plain r²SCAN's. The spectrum is of independent electrons on a finer mesh, with the empty bands raised by HSE06's shift. Tauc's line is fitted where α is 100,000 to 400,000 per cm. The index is at 1550 nm, from that spectrum alone. The index leaves out the defects' absorption, below the Tauc gap or under 0.25 eV in r²SCAN. A nearly gapless cell's index can be a fifth from the others'.", "check_against_measurements": {"summary": "Against measurements on chalcogenide films and glasses, this method's mean error, and its root-mean-square error in a change, were: density 3% low and 4% (32 cases, and 1 with no value); Young's modulus 14% low and 20% (32 cases); index 7% high and 11% (18 cases); dielectric constant κ 4% high and 24% (8 cases, and 2 with no value); Tauc gap 22% low and 29% (27 cases). Over amorphous materials of all sorts, they were 1% high and 2% for 50 bond lengths, and 1% high and 13% for 53 coordination numbers. Between like materials the Tauc gap did no better than predicting no change. There were too few cases to judge dielectric constant κ. No formation energy or thermal conductivity was compared.", "properties": {"density": {"bar": "met", "least_change_taken_as_resolved": "10%"}, "Young's modulus": {"bar": "missed, with an error in a change of 20%, against a bar of 13% and 44% for predicting no change", "least_change_taken_as_resolved": "22%"}, "refractive index": {"bar": "missed, with an error in a change of 11%, against a bar of 3.5% and 22% for predicting no change", "least_change_taken_as_resolved": "13%"}, "mean bond length": {"bar": "missed, with an error in a change of 2.7% among films, against a bar of 2% and 22% for predicting no change", "least_change_taken_as_resolved": "4%"}, "mean coordination number": {"bar": "missed, with an error in a change of 13% (15% among films), against a bar of 10% and 69% for predicting no change", "least_change_taken_as_resolved": "17%"}}, "failed": {"Tauc gap, between like materials": "an error in a change of 29%, against a bar of 9% and 24% for predicting no change"}}, "atoms_in_the_cell": {"Ge": 13, "Si": 27, "Te": 60}, "density_g_per_cm3": 4.397, "youngs_modulus_gpa": 15.85, "mean_coordination": 2.78, "mean_bond_length_angstrom": 2.557, "formation_energy_ev_per_atom": 0.039, "static_dielectric_constant": 12.035, "refractive_index": 3.125, "tauc_gap_ev": 0.966, "bulk_modulus_gpa": 12.907, "shear_modulus_gpa": 6.118, "electronic_dielectric_constant": 8.698, "hse06_gap_between_levels_at_gamma_ev": 0.765, "failures": [], "structure_from_the_learned_potential": {"cubic_cell_side_angstrom": 15.147, "positions_angstrom": {"Ge": [[12.932, 13.97, 11.526], [3.675, 2.912, 13.181], [14.301, 6.829, 8.287], [0.595, 9.831, 13.328], [6.706, 3.716, 4.588], [1.592, 2.747, 4.263], [0.655, 2.379, 6.689], [0.295, 4.777, 13.9], [7.401, 14.911, 0.285], [6.356, 8.973, 1.55], [13.286, 7.536, 11.783], [14.321, 13.967, 9.542], [8.139, 5.851, 4.08]], "Si": [[9.745, 6.23, 11.43], [7.354, 9.454, 5.094], [8.549, 6.338, 0.026], [8.704, 9.505, 1.887], [11.646, 13.094, 14.076], [12.881, 14.971, 4.459], [1.393, 9.311, 9.459], [1.59, 0.415, 3.561], [2.875, 10.367, 1.557], [11.045, 5.3, 9.74], [14.484, 6.079, 4.825], [7.679, 12.141, 7.778], [8.559, 4.315, 7.289], [8.532, 6.602, 7.88], [1.46, 8.599, 3.413], [11.094, 14.068, 6.894], [14.568, 1.886, 1.187], [7.544, 8.64, 7.251], [5.074, 1.103, 2.885], [10.101, 14.826, 13.538], [9.147, 11.638, 1.105], [0.405, 3.65, 2.335], [2.859, 3.189, 9.974], [5.243, 9.981, 9.941], [3.073, 9.96, 10.947], [1.449, 13.012, 9.423], [1.751, 1.195, 10.276]], "Te": [[6.109, 6.935, 15.077], [12.856, 12.568, 7.925], [2.834, 14.878, 8.511], [11.014, 7.05, 7.939], [14.108, 9.457, 10.176], [2.293, 12.25, 11.707], [1.797, 7.023, 8.621], [12.019, 1.205, 6.439], [1.283, 0.173, 1.065], [2.091, 4.422, 0.62], [0.047, 14.03, 4.882], [0.798, 11.285, 0.505], [9.234, 10.236, 8.275], [2.113, 0.689, 12.678], [1.418, 11.16, 7.713], [6.671, 11.865, 5.449], [14.348, 7.358, 14.166], [4.95, 0.605, 0.377], [7.824, 13.344, 2.315], [5.094, 8.512, 7.898], [6.923, 8.934, 11.539], [9.294, 4.878, 1.887], [2.766, 3.764, 7.551], [13.7, 2.805, 14.135], [8.479, 11.012, 13.869], [3.798, 14.505, 4.189], [11.14, 0.762, 11.537], [7.454, 6.41, 10.269], [8.851, 14.38, 8.048], [9.333, 4.72, 13.371], [14.478, 1.437, 9.489], [14.232, 9.34, 2.921], [5.562, 8.16, 3.873], [11.153, 13.088, 4.571], [11.657, 11.916, 1.132], [7.775, 13.722, 13.047], [9.36, 1.446, 0.021], [11.431, 11.886, 11.867], [13.943, 14.085, 13.908], [5.827, 12.405, 9.522], [5.155, 2.879, 10.812], [2.656, 7.877, 1.331], [9.852, 3.16, 9.153], [12.432, 1.056, 2.291], [9.998, 8.454, 15.145], [5.079, 11.055, 0.592], [13.623, 5.25, 2.625], [2.678, 10.724, 4.058], [10.818, 8.452, 11.761], [9.854, 4.045, 5.187], [2.104, 4.854, 11.831], [6.258, 3.405, 7.177], [1.806, 6.543, 4.829], [4.068, 3.413, 3.367], [2.976, 8.595, 13.012], [13.385, 8.263, 5.399], [13.947, 4.484, 6.694], [13.465, 5.149, 10.57], [9.672, 9.084, 4.148], [7.435, 1.332, 3.693]]}}, "structure_relaxed_by_dft": {"cubic_cell_side_angstrom": 15.232, "positions_angstrom": {"Ge": [[13.133, 14.005, 11.584], [3.586, 2.947, 13.138], [14.305, 6.837, 8.494], [0.514, 10.133, 13.43], [6.589, 3.775, 4.657], [1.595, 2.725, 4.274], [0.716, 2.388, 6.708], [15.174, 4.954, 13.912], [7.552, 15.075, 0.261], [6.47, 9.15, 1.531], [13.281, 7.816, 11.985], [14.463, 14.069, 9.538], [8.154, 5.867, 4.256]], "Si": [[9.782, 6.357, 11.554], [7.424, 9.338, 5.097], [8.579, 6.477, 0.091], [8.832, 9.625, 1.942], [11.874, 13.212, 14.204], [13.001, 14.909, 4.405], [1.288, 9.39, 9.515], [1.639, 0.388, 3.533], [2.959, 10.425, 1.639], [11.114, 5.366, 9.91], [14.529, 6.021, 4.999], [7.644, 12.124, 7.714], [8.623, 4.305, 7.399], [8.597, 6.591, 8.003], [1.502, 8.537, 3.434], [11.16, 14.035, 6.887], [14.597, 1.831, 1.23], [7.546, 8.568, 7.282], [5.143, 1.132, 2.887], [10.325, 14.932, 13.624], [9.355, 11.748, 1.142], [0.279, 3.604, 2.405], [2.986, 3.215, 9.941], [5.113, 9.982, 9.842], [2.987, 10.033, 10.966], [1.491, 13.108, 9.384], [1.806, 1.236, 10.219]], "Te": [[6.207, 7.217, 15.005], [12.946, 12.61, 7.982], [2.81, 14.993, 8.403], [11.06, 7.089, 8.064], [14.101, 9.644, 10.221], [2.471, 12.421, 11.626], [1.699, 7.07, 8.742], [12.097, 1.077, 6.373], [1.361, 0.246, 1.022], [1.739, 4.608, 0.629], [0.093, 13.978, 4.754], [0.87, 11.382, 0.638], [9.163, 10.232, 8.32], [2.046, 0.667, 12.62], [1.41, 11.215, 7.722], [6.712, 11.753, 5.371], [14.164, 7.981, 14.396], [5.099, 0.685, 0.366], [8.183, 13.611, 2.314], [5.065, 8.471, 7.828], [6.875, 9.036, 11.406], [9.162, 4.937, 1.962], [2.846, 3.79, 7.484], [13.58, 2.83, 14.401], [8.626, 11.067, 14.032], [3.872, 14.586, 4.15], [11.359, 0.729, 11.585], [7.434, 6.46, 10.391], [8.853, 14.348, 7.938], [9.435, 4.892, 13.534], [14.589, 1.464, 9.475], [14.349, 9.298, 3.015], [5.682, 8.082, 3.76], [11.308, 12.977, 4.593], [11.875, 11.906, 1.111], [8.006, 13.788, 13.188], [9.434, 1.584, 15.035], [11.518, 11.996, 11.998], [14.206, 14.07, 13.945], [5.751, 12.408, 9.423], [5.232, 2.724, 10.897], [2.753, 7.933, 1.318], [9.945, 3.213, 9.303], [12.475, 0.808, 2.221], [10.124, 8.518, 0.087], [5.159, 11.298, 0.79], [13.491, 5.021, 2.959], [2.774, 10.615, 4.159], [10.763, 8.633, 11.789], [9.895, 4.02, 5.277], [2.077, 4.77, 11.704], [6.302, 3.403, 7.299], [1.784, 6.466, 4.835], [4.089, 3.423, 3.299], [2.881, 8.747, 13.094], [13.485, 8.257, 5.498], [14.055, 4.506, 6.963], [13.501, 5.295, 10.856], [9.754, 8.982, 4.166], [7.484, 1.424, 3.771]]}}, "run_times": ["melt and quench on a learned NEP in LAMMPS, and an anneal on PET-MAD-S 1.6, 6 runs (100 atoms): 652 to 1,176 s each on 4 vCPUs (AMD EPYC, Intel Xeon).", "r²SCAN+rVV10 relaxation in VASP, 6 runs (100 atoms): 443 to 1,436 s each on 16 vCPUs (AMD EPYC, Intel Xeon).", "r²SCAN response to a field in VASP, 4 runs (100 atoms): 1,591 to 2,478 s each on 16 vCPUs (AMD EPYC, Intel Xeon).", "r²SCAN+rVV10 force constants in VASP, 4 runs (100 atoms): 317 to 738 s each on 16 vCPUs (AMD EPYC, Intel Xeon).", "r²SCAN+rVV10 elastic constants in VASP, 6 runs (100 atoms): 763 to 1,508 s each on 16 vCPUs (AMD EPYC, Intel Xeon).", "HSE06 levels in VASP, 4 runs (100 atoms): 114 to 139 s each on 16 vCPUs (AMD EPYC).", "r²SCAN optical spectrum in VASP, 4 runs (100 atoms): 470 to 736 s each on 16 vCPUs (AMD EPYC, Intel Xeon)."]}